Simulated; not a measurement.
{"formula": "Li2CdZnF6", "space_group": "R3", "property": "effective masses", "method": {"name": "r²SCAN without spin–orbit coupling or phonons, as the bare bands' conductivity masses, averaged over each edge's carriers at 300 K", "program": "The DFT code and BoltzTraP2 26.3.1", "known_error": "We have no test on bands as narrow as its holes', whose masses depend strongly on the functional, and whose real carriers often hop as small polarons, while in our tests the electrons' masses of 12 semiconductors were 8% off HSE06's."}, "notes": ["A carrier's mass is the harmonic mean over directions.", "The distance to the next band is the least at one k-point, among the states within 0.1 eV of the edge.", "The remaining notes are on the crystal's structure and ground state.", "The gap of a halide in r²SCAN is typically 25 to 35% too narrow, by our tests."], "structure": {"cell": {"a": 5.211, "c": 14.018}, "sites": [["Li", "3a", 0, 0, 0], ["Li", "3a", 0, 0, 0.4955], ["Cd", "3a", 0, 0, 0.2126], ["Zn", "3a", 0, 0, 0.7046], ["F", "9b", 0.0081, 0.3231, 0.0995], ["F", "9b", 0.02, 0.6237, 0.2712]], "relaxed_in": "r²SCAN", "starting_structure": "a calculated one from the Alexandria database"}, "values": {"electron_mass_mₑ": 0.55, "electron_masses_by_direction_mₑ": {"in the ab plane": 0.56, "along c": 0.54}, "electron_density_of_states_mass_mₑ": 0.55, "effective_density_of_conduction_states_at_300_K_per_cm3": 1e+19, "conduction_bottom_at": "Γ", "distance_to_the_next_conduction_band_eV": 4.24, "hole_mass_mₑ": 5.1, "hole_masses_by_direction_mₑ": {"in the ab plane": 5.7, "along c": 4.1}, "hole_density_of_states_mass_mₑ": 14, "effective_density_of_valence_states_at_300_K_per_cm3": 1.3e+21, "valence_top_at": "Γ", "distance_to_the_next_valence_band_eV": 0.0}, "ground_state": {"method": "r²SCAN", "program": "dft", "energy_above_hull_meV_per_atom": 31, "magnetic_order": "none"}, "run_times": {"this_property": ["r²SCAN single point with band energies, 3 runs (10 atoms, 98 k-points): from 6 s (bands at 1 k-point) to 14 s (bands at 128 k-points) on 4 vCPUs (Intel Xeon), summing to 32 s.", "r²SCAN single point with band energies, 3 runs (10 atoms, 98 k-points): from 5 s to 13 s (both of those: bands at 320 k-points) on 16 vCPUs, summing to 24 s.", "BoltzTraP2, band interpolation and Boltzmann transport (10 atoms, 3 bands, 470 irreducible k-points): 6 s on 4 vCPUs (Intel Xeon).", "Together these used 8.9 vCPU-minutes."]}}